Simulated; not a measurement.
{"material": "amorphous SiO₂/largely crystalline HfO₂ with an oxide layer of 75% Ta and 25% Cs", "family": "dipole layers between amorphous silica and largely crystalline hafnia", "design": {"dopant": "Ta", "codopant": "Cs", "share": 25}, "added_cations_1e14_per_cm2": {"Cs": 1.81, "Ta": 5.44}, "method": "Learned potentials made this structure. NEP89 quenched the two films, and PET-MAD relaxed them, and then, with every mass set to 25 u, melted the middle of the stack at 5000 K, held it at 3200 K for 4.5 ps, cooled it to 1400 K in 9 ps and then to 100 K, and relaxed it. r²SCAN at 500 eV (PAW, Γ point, dipole correction) then relaxed it for up to 12 steps, towards 0.12 eV/Å. Atoms tagged 0 stayed where the potentials put them, and those tagged 2 moved as one body. The undoped stacks' and crystalline oxides' values were calculated beforehand in the DFT code, with the same PAW files. A threshold shift is the vacuum step of a blank, which is the same stack with a layer of HfO₂, less this stack's.", "check_against_measurements": "This method missed its check: for six elements, differences between mean shifts were 0.32 V off, where 0.25 was allowed and predicting no change gives 0.44. That supports a large change's direction, and not its size. The other quantities are unchecked. No measured shift was compared for Cs.", "limits": "There is no silicon channel, gate metal or fixed charge, and the layer was put at the interface by hand. The potentials have no explicit long-range electrostatics. PET-MAD's energies favour large dipoles more than r²SCAN's do, so it probably exaggerates differences between layers. The slab's free faces can set its gap. The melt's height is fixed by an assumed volume for each oxide, which the added thickness mostly repeats.", "note": "This is one small glass. Its step scatters from glass to glass by 0.6 to 1.2 V, depending on the layer, so only the mean of many is a prediction. A state's shares are as the DFT code divides it among the atoms, and another division would give other shares.", "zero_of_the_shifts": "The blank only adds HfO₂ to HfO₂, which should shift nothing, yet its vacuum step lies 0.26 ± 0.05 V from that of the stack with no layer, for an unknown cause. So the zero of these shifts is unsure by about that much, and those from the blank were mostly more negative than the measured ones.", "threshold_shift_of_all_cells_V": {"mean": -0.837, "standard_error": 0.093, "cells": 128, "mean_from_the_stack_with_no_layer": -0.572}, "r2SCAN": {"vacuum_step_hafnia_less_silica_eV": -0.978, "slab_gap_eV": 3.514, "highest_filled_state_shares": {"O": 0.96, "Si": 0.0, "Hf": 0.04, "Ta": 0.0, "Cs": 0.0}, "lowest_empty_state_shares": {"O": 0.38, "Si": 0.0, "Hf": 0.12, "Ta": 0.49, "Cs": 0.0}, "threshold_shift_V": -0.289, "largest_force_left_eV_per_angstrom": 0.119, "dopants": {"Cs": {"effective_coordination_number": 8.29, "oxygen_bond_angstrom": 3.261, "share_of_its_oxygens_on_Si": 0.5, "share_of_its_oxygens_on_Hf": 0.33}, "Ta": {"effective_coordination_number": 5.08, "oxygen_bond_angstrom": 1.943, "share_of_its_oxygens_on_Si": 0.2, "share_of_its_oxygens_on_Hf": 0.64}}, "Si_O_Si_bridges": 46, "oxygens_on_one_Si": 5, "O_O_bonds": 0}, "structure_from_the_learned_potentials": {"cell_angstrom": [10.5, 10.5, 30.0], "elements": "O O Si O O O O O O Si Si O Si Si Si O O O Si O O O Si O O O Si Si O O Si O O O Si O Si O O Si O O O O O Si O Si O Si Si O O Si Si Si O O O O O Si O O O O Si Si O O O O Hf O O Hf Hf O O Hf O O O Hf O O O O O O O O O Hf O O O Hf Hf O O Hf O Hf O O Hf O Hf O Hf O O O Hf O Hf Hf O O O O O Hf Hf O Hf Hf Hf Hf O O O O O O Hf O O O O Hf O O O Ta Cs Ta O O Cs O O O O O O O Ta O Ta Ta O Ta O O O O", "tags": "011110111000001011111011111000010110111000100010011000110110111011010101211221211111222112112222112221111222212121111222221121121111112211222222111111111111111111111111", "positions_angstrom": [[4.499, 5.243, 8.065], [1.864, 2.384, 9.79], [5.633, 4.181, 12.004], [7.217, 8.229, 13.097], [3.359, 8.509, 11.951], [5.368, 9.921, 7.895], [6.882, 4.784, 12.84], [9.859, 0.361, 9.638], [9.933, 5.927, 10.711], [0.792, 3.009, 8.716], [7.914, 2.068, 6.441], [8.447, 5.785, 8.574], [2.76, 0.124, 5.701], [0.438, 2.083, 5.931], [8.857, 6.786, 9.802], [2.792, 8.955, 5.287], [1.503, 5.528, 12.384], [9.685, 8.133, 9.285], [10.382, 5.809, 12.247], [7.656, 7.343, 10.715], [0.861, 9.124, 11.076], [0.823, 3.657, 5.546], [4.299, 8.429, 10.633], [5.973, 1.116, 9.881], [8.77, 9.452, 11.401], [8.096, 2.011, 11.076], [1.717, 1.909, 11.346], [3.788, 9.513, 8.088], [1.086, 4.467, 7.997], [6.609, 2.054, 5.436], [2.963, 7.455, 6.118], [4.337, 6.956, 10.032], [4.731, 3.863, 5.811], [5.755, 2.552, 12.091], [4.402, 5.408, 9.657], [4.02, 1.155, 5.282], [2.751, 4.598, 11.882], [1.735, 9.327, 13.627], [5.794, 8.886, 10.808], [8.201, 5.135, 7.118], [9.337, 1.757, 5.688], [6.716, 5.608, 6.548], [0.139, 1.734, 11.69], [8.079, 3.522, 7.145], [2.84, 0.066, 7.32], [6.01, 0.874, 8.311], [5.63, 4.662, 10.446], [5.057, 2.26, 5.969], [9.622, 5.495, 6.347], [9.547, 1.742, 10.472], [6.625, 1.373, 11.34], [3.342, 8.028, 7.595], [1.396, 0.926, 5.241], [5.08, 5.308, 6.536], [2.09, 9.511, 12.04], [8.158, 4.638, 13.812], [7.493, 1.018, 7.632], [2.493, 0.558, 11.764], [4.208, 4.749, 12.628], [1.676, 6.366, 6.135], [3.024, 4.795, 10.299], [7.239, 8.846, 11.551], [9.88, 3.008, 9.509], [4.261, 6.503, 5.738], [3.522, 9.48, 9.666], [9.556, 4.552, 12.962], [0.707, 5.04, 6.484], [9.946, 9.373, 10.306], [0.707, 1.94, 7.513], [2.309, 3.088, 12.273], [5.08, 1.998, 7.582], [6.75, 0.042, 12.2], [8.981, 4.76, 23.22], [5.188, 10.113, 21.076], [6.743, 8.207, 19.202], [3.729, 2.173, 24.326], [7.229, 2.174, 24.328], [9.333, 3.1, 17.116], [5.478, 6.122, 24.701], [0.61, 9.448, 20.313], [4.863, 7.44, 20.644], [7.491, 8.272, 15.814], [1.01, 0.513, 15.901], [2.433, 0.787, 17.359], [0.225, 8.896, 22.944], [8.982, 3.317, 24.75], [3.729, 8.895, 22.941], [5.822, 4.662, 21.146], [1.363, 2.486, 17.914], [3.733, 6.174, 22.742], [3.791, 0.476, 18.917], [2.859, 9.383, 16.517], [7.223, 8.894, 22.943], [8.974, 10.008, 23.228], [7.227, 6.175, 22.742], [8.975, 0.874, 24.7], [2.234, 2.449, 20.5], [2.106, 4.008, 19.324], [5.477, 10.012, 23.23], [7.234, 3.645, 22.934], [1.978, 3.315, 24.744], [8.178, 9.682, 19.076], [6.0, 5.757, 18.772], [6.736, 6.458, 20.679], [8.364, 4.854, 20.531], [0.23, 6.176, 22.741], [5.482, 4.762, 23.219], [5.478, 0.877, 24.707], [0.226, 7.419, 24.33], [9.214, 9.962, 20.762], [3.728, 7.42, 24.33], [2.969, 8.43, 19.062], [8.973, 8.563, 24.755], [6.34, 0.076, 18.446], [5.36, 1.885, 18.127], [2.216, 10.105, 21.156], [7.092, 7.209, 17.395], [0.228, 2.172, 24.324], [1.977, 6.12, 24.697], [3.732, 3.644, 22.932], [1.977, 0.873, 24.697], [0.225, 0.925, 22.741], [8.542, 7.298, 20.709], [7.25, 3.195, 20.59], [7.224, 7.419, 24.332], [2.224, 5.061, 21.063], [3.718, 1.254, 20.805], [1.977, 10.007, 23.225], [9.681, 6.352, 19.41], [2.945, 6.852, 20.645], [8.892, 0.496, 17.738], [0.377, 4.826, 18.942], [0.759, 0.15, 18.749], [9.119, 2.216, 19.974], [3.735, 0.925, 22.743], [1.977, 8.563, 24.753], [4.941, 9.169, 19.376], [5.434, 2.191, 20.221], [7.225, 0.925, 22.744], [0.23, 3.645, 22.93], [5.474, 8.566, 24.759], [1.981, 4.759, 23.219], [8.978, 6.122, 24.699], [5.48, 3.319, 24.745], [3.16, 5.954, 18.774], [3.047, 7.555, 17.303], [1.165, 4.086, 15.291], [7.682, 4.068, 16.867], [9.79, 9.09, 14.948], [5.763, 3.406, 16.672], [6.541, 0.572, 14.97], [9.996, 7.134, 13.091], [7.136, 3.098, 18.533], [8.465, 5.633, 17.715], [6.355, 5.629, 16.314], [0.87, 7.461, 20.135], [1.326, 7.518, 16.314], [4.074, 1.469, 16.597], [1.116, 9.238, 15.356], [9.072, 8.084, 18.227], [8.551, 7.792, 14.288], [9.993, 1.847, 18.397], [3.54, 5.882, 16.34], [4.813, 5.03, 17.475], [8.385, 5.961, 14.751], [4.947, 7.883, 17.386], [7.943, 3.524, 14.973], [3.951, 3.547, 18.373]]}, "structure_after_r2SCAN": {"cell_angstrom": [10.5, 10.5, 30.0], "elements": "O O Si O O O O O O Si Si O Si Si Si O O O Si O O O Si O O O Si Si O O Si O O O Si O Si O O Si O O O O O Si O Si O Si Si O O Si Si Si O O O O O Si O O O O Si Si O O O O Hf O O Hf Hf O O Hf O O O Hf O O O O O O O O O Hf O O O Hf Hf O O Hf O Hf O O Hf O Hf O Hf O O O Hf O Hf Hf O O O O O Hf Hf O Hf Hf Hf Hf O O O O O O Hf O O O O Hf O O O Ta Cs Ta O O Cs O O O O O O O Ta O Ta Ta O Ta O O O O", "tags": "011110111000001011111011111000010110111000100010011000110110111011010101211221211111222112112222112221111222212121111222221121121111112211222222111111111111111111111111", "positions_angstrom": [[4.499, 5.243, 8.065], [1.861, 2.37, 9.79], [5.582, 4.16, 12.01], [7.12, 8.179, 13.073], [3.336, 8.533, 11.979], [5.368, 9.921, 7.895], [6.83, 4.738, 12.862], [9.824, 0.339, 9.658], [9.866, 5.905, 10.764], [0.792, 3.009, 8.716], [7.914, 2.068, 6.441], [8.447, 5.785, 8.574], [2.76, 0.124, 5.701], [0.438, 2.083, 5.931], [8.835, 6.774, 9.818], [2.792, 8.955, 5.287], [1.439, 5.51, 12.413], [9.685, 8.111, 9.318], [10.31, 5.791, 12.306], [7.61, 7.354, 10.68], [0.83, 9.117, 11.117], [0.823, 3.657, 5.546], [4.254, 8.43, 10.637], [5.979, 1.099, 9.881], [8.748, 9.421, 11.435], [8.082, 2.003, 11.086], [1.704, 1.901, 11.346], [3.788, 9.513, 8.088], [1.086, 4.467, 7.997], [6.609, 2.054, 5.436], [2.963, 7.455, 6.118], [4.273, 6.955, 10.042], [4.731, 3.863, 5.811], [5.695, 2.533, 12.063], [4.362, 5.406, 9.661], [4.02, 1.155, 5.282], [2.702, 4.604, 11.899], [1.69, 9.335, 13.678], [5.746, 8.881, 10.824], [8.201, 5.135, 7.118], [9.337, 1.757, 5.688], [6.716, 5.608, 6.548], [0.127, 1.724, 11.691], [8.079, 3.522, 7.145], [2.84, 0.066, 7.32], [6.01, 0.874, 8.311], [5.588, 4.669, 10.459], [5.057, 2.26, 5.969], [9.622, 5.495, 6.347], [9.529, 1.733, 10.477], [6.61, 1.365, 11.353], [3.342, 8.028, 7.595], [1.396, 0.926, 5.241], [5.08, 5.308, 6.536], [2.043, 9.509, 12.088], [8.09, 4.599, 13.861], [7.493, 1.018, 7.632], [2.472, 0.553, 11.81], [4.165, 4.746, 12.637], [1.676, 6.366, 6.135], [2.98, 4.801, 10.312], [7.205, 8.841, 11.552], [9.879, 2.993, 9.509], [4.261, 6.503, 5.738], [3.494, 9.484, 9.664], [9.498, 4.524, 13.019], [0.707, 5.04, 6.484], [9.92, 9.356, 10.336], [0.707, 1.94, 7.513], [2.281, 3.083, 12.275], [5.08, 1.998, 7.582], [6.724, 0.028, 12.205], [8.806, 4.667, 23.342], [5.011, 9.951, 21.182], [6.387, 7.958, 19.154], [3.554, 2.08, 24.448], [7.054, 2.081, 24.45], [9.082, 2.79, 17.247], [5.303, 6.029, 24.823], [0.401, 9.335, 20.527], [4.611, 7.3, 20.76], [7.232, 8.139, 15.797], [0.844, 0.397, 16.004], [2.197, 0.634, 17.528], [0.05, 8.804, 23.066], [8.807, 3.225, 24.872], [3.554, 8.803, 23.063], [5.63, 4.551, 21.254], [1.12, 2.339, 18.081], [3.558, 6.081, 22.864], [3.59, 0.333, 19.059], [2.617, 9.244, 16.674], [7.048, 8.802, 23.065], [8.799, 9.916, 23.349], [7.052, 6.083, 22.864], [8.8, 0.781, 24.822], [2.07, 2.337, 20.628], [1.91, 3.865, 19.407], [5.302, 9.919, 23.352], [7.059, 3.553, 23.056], [1.803, 3.222, 24.866], [7.917, 9.31, 19.336], [5.735, 5.582, 18.814], [6.467, 6.351, 20.733], [8.123, 4.86, 20.552], [0.055, 6.084, 22.863], [5.307, 4.669, 23.341], [5.303, 0.784, 24.829], [0.051, 7.326, 24.452], [9.016, 9.863, 20.95], [3.553, 7.327, 24.452], [2.755, 8.246, 19.122], [8.798, 8.471, 24.877], [6.124, -0.139, 18.6], [5.199, 1.667, 18.231], [2.067, 9.953, 21.285], [6.866, 7.016, 17.358], [0.053, 2.08, 24.446], [1.802, 6.027, 24.819], [3.557, 3.551, 23.054], [1.802, 0.78, 24.819], [0.05, 0.832, 22.863], [8.217, 7.383, 20.646], [7.034, 3.1, 20.665], [7.049, 7.327, 24.453], [2.017, 4.932, 21.161], [3.541, 1.14, 20.926], [1.802, 9.914, 23.347], [9.417, 6.192, 19.458], [2.681, 6.72, 20.713], [8.682, 0.233, 18.134], [0.199, 4.758, 19.027], [0.597, 0.013, 18.952], [8.951, 2.215, 20.178], [3.56, 0.832, 22.865], [1.802, 8.47, 24.875], [4.684, 9.032, 19.498], [5.278, 2.033, 20.356], [7.05, 0.833, 22.866], [0.055, 3.552, 23.052], [5.3, 8.474, 24.881], [1.806, 4.666, 23.341], [8.803, 6.029, 24.821], [5.305, 3.227, 24.867], [2.924, 5.8, 18.852], [2.841, 7.324, 17.366], [0.954, 3.641, 15.276], [7.503, 3.828, 16.905], [9.659, 8.988, 15.073], [5.613, 3.147, 16.716], [5.048, -0.438, 14.584], [9.892, 7.108, 13.145], [6.913, 2.944, 18.651], [8.232, 5.406, 17.746], [6.146, 5.392, 16.336], [0.607, 7.358, 20.247], [1.212, 7.356, 16.236], [3.843, 1.285, 16.739], [0.998, 9.136, 15.399], [8.777, 7.844, 18.216], [8.409, 7.76, 14.331], [9.76, 1.644, 18.627], [3.289, 5.59, 16.433], [4.626, 4.785, 17.506], [8.247, 5.934, 14.785], [4.686, 7.683, 17.275], [7.909, 3.47, 15.007], [3.78, 3.347, 18.48]]}, "run_times": ["melt and quench of 2 cells with the learned potential PET-MAD, 64 runs (168 atoms): 2,110 to 6,771 s each on 4 vCPUs (AMD EPYC, Intel Xeon).", "r²SCAN relaxation, 128 runs (168 atoms): 144 to 1,174 s each on 16 vCPUs (AMD EPYC, Intel Xeon).", "HSE06 single point, 4 runs (168 atoms): 467 to 1,101 s each on 16 vCPUs (AMD EPYC)."]}